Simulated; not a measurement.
{"formula": "Ca3Mg2Ni2As4", "space_group": "P-3m1", "property": "relaxed structure and formation energy", "method": {"name": "r²SCAN", "program": "dft", "known_error": "On magnetic metals in our tests, it missed measured formation enthalpies by 0.08 eV per atom and volumes by 2% on average. Its competing phases and elements may have used any of our builds. Put on one zero, their energies agreed within 0.13 meV per atom in nine of ten, but about one magnetic run in fifty ended in another state."}, "notes": ["A learned potential took the relaxation's first steps, and DFT finished it. No distortion of lower symmetry was looked for, except any that an order of spins or orbitals brings, so the crystal may be unstable against one.", "The hull is built from a list of measured and predicted phases of these elements, in the same method. Most of those were relaxed by a learned potential and then loosely by DFT, which in a few left the potential's cell as it was.", "In our tests the cohesive energies of 22 transition metals missed by 0.4 eV per atom on average, and a compound carries its elements' errors in proportion.", "The states at the Fermi level are averaged over about 0.1 eV.", "A label such as Ca1 counts that element's sites, in the structure's order.", "Our list of phases has no other structure of this formula, so none was compared."], "caution": "Some of these results are doubtful; see the notes after them.", "values": {"formation_energy_eV_per_atom": -0.967, "energy_above_hull_meV_per_atom": 45, "cohesive_energy_eV_per_atom": 3.74, "band_gap_eV": 0.0, "states_at_fermi_level_per_eV_per_atom": 0.37, "unenhanced_sommerfeld_coefficient_mJ_per_K2_per_mol_of_atoms": 0.88, "density_g_per_cm3": 4.24, "volume_Å3_per_atom": 20.85, "magnetic_order": "ferromagnetic", "kind_of_order_is_decided_in_this_method": false, "net_moment_μB_per_formula_unit": 0.69, "dimensions_of_bonding": 3, "is_polar": false, "nearest_neighbours_Å": {"Ni–As": 2.39, "Mg–As": 2.55, "Ca–As": 3.01, "Ca–Ni": 3.13}, "neighbours": {"Ca1": "6 Ni at 3.14 Å and 6 As at 3.14 Å [CaAs₆ octahedron, angles 82 to 98°]", "Ca2": "6 As (3 at 3.01 and 3 at 3.13 Å) and 3 Ni at 3.13 Å [CaAs₆ octahedron, angles 83 to 95°]", "Mg": "4 As (3 at 2.55 and 1 at 2.77 Å) [MgAs₄ tetrahedron]", "Ni": "3 As at 2.39 Å and 6 Ca (3 at 3.13 and 3 at 3.14 Å) [NiAs₃ trigonal plane]", "As1": "3 Ni at 2.39 Å and 6 Ca (3 at 3.13 and 3 at 3.14 Å)", "As2": "4 Mg (3 at 2.55 and 1 at 2.77 Å) and 3 Ca at 3.01 Å"}, "shortest_distances_of_other_pairs_Å": {"Mg–Mg": 3.05, "Ca–Mg": 3.62}, "lowest_mixture_of_other_formulas": [{"formula": "CaNiAs", "space_group": "P6_3/mmc", "share_of_atoms": 0.545, "formation_energy_eV_per_atom": -0.908, "structure_is_from": "our own calculations"}, {"formula": "CaMg2As2", "space_group": "P-3m1", "share_of_atoms": 0.455, "formation_energy_eV_per_atom": -1.137, "structure_is_from": "the Materials Project"}], "energy_above_that_mixture_meV_per_atom": 45}, "structure": {"cell": {"a": 4.139, "c": 15.462}, "sites": [["Ca", "1a", 0, 0, 0], ["Ca", "2c", 0, 0, 0.2628], ["Mg", "2d", "1/3", "2/3", 0.4389], ["Ni", "2d", "1/3", "2/3", 0.8684], ["As", "2d", "1/3", "2/3", 0.1316], ["As", "2d", "1/3", "2/3", 0.6184]], "relaxed_in": "r²SCAN", "before_relaxation": {"source": "a calculated one from the Alexandria database", "space_group": "P-3m1", "cell": {"a": 4.172, "c": 15.549}, "sites": [["Ca", "1a", 0, 0, 0], ["Ca", "2c", 0, 0, 0.2629], ["Mg", "2d", "1/3", "2/3", 0.4392], ["Ni", "2d", "1/3", "2/3", 0.8684], ["As", "2d", "1/3", "2/3", 0.1316], ["As", "2d", "1/3", "2/3", 0.6193]]}}, "notes_on_the_results": {"notes": ["Through its 6 As, Ca1 shares faces with 2 Ca, edges with 6 Ca and 6 Ni, and corners with 12 Ca (Ca–As–Ca 135°) and 6 Ni. Through its 6 As, Ca2 shares a face with 1 Ca, edges with 6 Ca, 3 Mg and 3 Ni, and corners with 6 Ca (Ca–As–Ca 135°), 6 Mg and 3 Ni. Through its 4 As, Mg shares edges with 3 Ca and 3 Mg, and corners with 6 Ca and 6 Mg (Mg–As–Mg 109°). Through its 3 As, Ni shares edges with 6 Ca, and corners with 6 Ca and 6 Ni (Ni–As–Ni 120°).", "The formation energy is relative to fcc Ca, hcp Mg, ferromagnetic fcc Ni and black As (not its usual form).", "The magnetic order is undecided, since the lowest states are too close to rank with confidence. DFT often gives a metal weak moments that the real one lacks, so this one's may not be real."]}, "run_times": {"relaxation_and_ground_state": ["The learned potential PET-OMat, first guess at the structure, which DFT may not use (11 atoms): 11 s on 4 vCPUs (AMD EPYC).", "r²SCAN single point, 4 runs (11 atoms): from 14 s (225 k-points, light settings) to 35 s (225 k-points, spin-polarised, light settings) on 4 vCPUs (AMD EPYC), summing to 88 s.", "r²SCAN single point, 11 runs (spin-polarised): from 9 s (11 atoms, 288 k-points, light settings) to 66 s (44 atoms, 72 k-points, light settings) on 16 vCPUs (AMD EPYC), summing to 4.8 min.", "r²SCAN relaxation (11 atoms, 225 k-points, spin-polarised, 5 steps): 16 s on 16 vCPUs (AMD EPYC).", "r²SCAN single point with band energies (11 atoms, 576 k-points, bands at 146 k-points, spin-polarised): 27 s on 16 vCPUs (AMD EPYC).", "Together these used 95 vCPU-minutes."]}}